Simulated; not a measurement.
{"formula": "MgHf3Co8", "space_group": "P3m1", "property": "relaxed structure and formation energy", "method": {"name": "r²SCAN", "program": "dft", "known_error": "On magnetic metals in our tests, it missed measured formation enthalpies by 0.08 eV per atom and volumes by 2% on average. Its competing phases and elements may have used any of our builds. Put on one zero, their energies agreed within 0.13 meV per atom in nine of ten, but about one magnetic run in fifty ended in another state."}, "notes": ["A learned potential took the relaxation's first steps, and DFT finished it. No distortion of lower symmetry was looked for, except any that an order of spins or orbitals brings, so the crystal may be unstable against one.", "The values with spin–orbit coupling rest on a further run, with no atom moved and the spins started along c. All the others leave it out.", "The hull is built from a list of measured and predicted phases of these elements, in the same method. Most of those were relaxed by a learned potential and then loosely by DFT, which in a few left the potential's cell as it was.", "In our tests the cohesive energies of 22 transition metals missed by 0.4 eV per atom on average, and a compound carries its elements' errors in proportion.", "The states at the Fermi level are averaged over about 0.1 eV.", "A label such as Hf1 counts that element's sites, in the structure's order.", "Our list of phases has no other structure of this formula, so none was compared.", "r²SCAN puts the magnetic metals Cr, Fe and Co too low in energy beside many of their compounds, so one that has been made can seem unstable, most of all where that element is among its competing phases. In our tests, the formation energies of CoSb, Co₂P, Zr₂Co, HfCo₂, FeGe, FeSi and Cr₃Si lay about 0.1 to 0.2 eV per atom above measured ones, but those of Pt's alloys with Cr or Fe (CrPt₃, FePt, FePt₃ and Fe₃Pt) lay about as far below.", "r²SCAN can give a metal moments that are too large, or that the real one lacks, and can choose the wrong order."], "structure": {"cell": {"a": 4.831, "c": 8.012}, "sites": [["Mg", "1a", 0, 0, 0], ["Hf", "1a", 0, 0, 0.3673], ["Hf", "1b", "1/3", "2/3", 0.508], ["Hf", "1b", "1/3", "2/3", 0.8858], ["Co", "1c", "2/3", "1/3", 0.4458], ["Co", "1c", "2/3", "1/3", 0.941], ["Co", "3d", 0.4987, 0.5013, 0.1928], ["Co", "3d", 0.8355, 0.1645, 0.6911]], "relaxed_in": "r²SCAN", "before_relaxation": {"source": "a calculated one from the Alexandria database", "space_group": "P3m1", "cell": {"a": 4.833, "c": 7.945}, "sites": [["Mg", "1a", 0, 0, 0], ["Hf", "1a", 0, 0, 0.3629], ["Hf", "1b", "1/3", "2/3", 0.511], ["Hf", "1b", "1/3", "2/3", 0.8874], ["Co", "1c", "2/3", "1/3", 0.4463], ["Co", "1c", "2/3", "1/3", 0.9449], ["Co", "3d", 0.498, 0.502, 0.1937], ["Co", "3d", 0.8364, 0.1636, 0.692]]}}, "values": {"formation_energy_eV_per_atom": -0.209, "energy_above_hull_meV_per_atom": 26, "cohesive_energy_eV_per_atom": 5.09, "band_gap_eV": 0.0, "states_at_fermi_level_per_eV_per_atom": 1.02, "unenhanced_sommerfeld_coefficient_mJ_per_K2_per_mol_of_atoms": 2.4, "density_g_per_cm3": 10.58, "volume_Å3_per_atom": 13.49, "magnetic_order": "ferromagnetic", "kind_of_order_is_decided_in_this_method": true, "net_moment_μB_per_formula_unit": 10.09, "formation_energy_with_spin_orbit_eV_per_atom": -0.213, "band_gap_with_spin_orbit_eV": 0.0, "states_at_fermi_level_with_spin_orbit_per_eV_per_atom": 1.02, "dimensions_of_bonding": 3, "is_polar": true, "nearest_neighbours_Å": {"Co–Co": 2.38, "Hf–Co": 2.79, "Mg–Co": 2.83}, "neighbours": {"Mg": "12 Co (6 at 2.83 and 6 at 2.87 Å) and 4 Hf at 2.94 Å", "Hf1": "12 Co (6 at 2.79, 3 at 2.86 and 3 at 2.94 Å), 1 Mg at 2.94 Å and 3 Hf at 3.01 Å", "Hf2": "12 Co (9 at 2.83 and 3 at 2.88 Å) and 4 Hf (3 at 3.01 and 1 at 3.03 Å)", "Hf3": "12 Co (6 at 2.82 and 6 at 2.88 Å), 3 Mg at 2.94 Å and 1 Hf at 3.03 Å", "Co1": "6 Co (3 at 2.42 and 3 at 2.47 Å) and 6 Hf (3 at 2.83 and 3 at 2.86 Å) [icosahedron]", "Co2": "6 Co (3 at 2.45 and 3 at 2.46 Å), 3 Hf at 2.82 Å and 3 Mg at 2.83 Å [icosahedron]", "Co3": "6 Co at 2.40 to 2.47 Å, 4 Hf (2 at 2.79, 1 at 2.82 and 1 at 2.88 Å) and 2 Mg at 2.87 Å [icosahedron]", "Co4": "6 Co (2 at 2.38, 1 at 2.42 and 3 at 2.45 Å), 5 Hf (2 at 2.83, 2 at 2.88 and 1 at 2.94 Å) and 1 Mg at 2.83 Å [icosahedron]"}, "lowest_mixture_of_other_formulas": [{"formula": "Hf6Co23", "space_group": "Fm-3m", "share_of_atoms": 0.711, "formation_energy_eV_per_atom": -0.211, "structure_is_from": "the Materials Project"}, {"formula": "HfCo", "space_group": "Pm-3m", "share_of_atoms": 0.206, "formation_energy_eV_per_atom": -0.412, "structure_is_from": "the Materials Project"}, {"formula": "Mg", "share_of_atoms": 0.083}], "energy_above_that_mixture_meV_per_atom": 26}, "notes_on_the_results": {"notes": ["The formation energy is relative to hcp Mg, hcp Hf and ferromagnetic fcc Co (lower in r²SCAN than its usual form).", "The relaxed crystal is itself among the listed phases, one from Alexandria."]}, "run_times": {"relaxation_and_ground_state": ["The learned potential PET-OMat, first guess at the structure, which DFT may not use (12 atoms): 7 s on 4 vCPUs (AMD EPYC).", "r²SCAN single point, 2 runs (12 atoms, spin-polarised): 59 s (75 k-points) and 2.5 min (320 k-points, light settings) on 4 vCPUs (AMD EPYC).", "r²SCAN single point (12 atoms, 320 k-points, spin-polarised, light settings): 90 s on 16 vCPUs (AMD EPYC).", "r²SCAN relaxation, 5 runs (spin-polarised): from 29 s (12 atoms, 288 k-points, 6 steps) to 1.8 min (24 atoms, 135 k-points, 7 steps) on 16 vCPUs (AMD EPYC), summing to 5.3 min.", "r²SCAN single point, 8 runs (12 atoms, 320 k-points, light settings): from 27 s to 95 s (spin-polarised) on 4 vCPUs (AMD EPYC), summing to 8.3 min.", "r²SCAN single point, 16 runs (spin-polarised): from 14 s (12 atoms, 384 k-points, light settings) to 2.9 min (24 atoms, 256 k-points, light settings) on 16 vCPUs (AMD EPYC), summing to 15 min.", "r²SCAN single point, with its SCF unconverged (12 atoms, 320 k-points, spin-polarised, light settings): 10 min on 4 vCPUs (AMD EPYC).", "r²SCAN single point with band energies (12 atoms, 600 k-points, bands at 161 k-points, spin-polarised): 52 s on 16 vCPUs (AMD EPYC).", "r²SCAN single point with density of states (12 atoms, 144 k-points, 1,152-point k-mesh for the density of states, spin-polarised): 25 s on 16 vCPUs (AMD EPYC).", "r²SCAN+SOC single point with density of states (12 atoms, 144 k-points, 1,152-point k-mesh for the density of states): 75 s on 16 vCPUs (AMD EPYC).", "Together these used 7.9 vCPU-hours."]}}